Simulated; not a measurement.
{"formula": "K2CaP2O6", "space_group": "C2/m", "property": "band gap", "method": {"name": "HSE06, without phonons or spin–orbit coupling, but for the values that name the coupling", "program": "dft"}, "notes": ["HSE06's band edges were sought on its k-mesh, at points where the ground state's bands lie at or near their edges, and where its own levels pointed to a narrower gap. So a place that symmetry doesn't fix is usually taken from those bands, and is only rough.", "Coordinates of k are in the reciprocal axes of the conventional cell."], "values": {"band_gap_eV": 6.57, "gap_type": "indirect", "valence_top_at": "zone-boundary point k = (0, 0, 0.5)", "conduction_bottom_at": "Γ", "least_direct_gap_eV": 7.21, "least_direct_gap_at": "near k = (0.1, 0, −0.23)", "band_gap_with_spin_orbit_eV": 6.57}, "structure": {"cell": {"a": 10.001, "b": 5.751, "c": 6.708, "beta": 122.58}, "sites": [["K", "4i", 0.2147, 0, 0.6943], ["Ca", "2a", 0, 0, 0], ["P", "4i", 0.4555, 0, 0.3116], ["O", "4i", 0.2742, 0, 0.1772], ["O", "8j", 0.0213, 0.2786, 0.2673]], "relaxed_in": "r²SCAN", "starting_structure": "a calculated one from the Alexandria database"}, "ground_state": {"method": "r²SCAN", "program": "dft", "energy_above_hull_meV_per_atom": 0, "band_gap_eV": 5.7, "magnetic_order": "none"}, "notes_on_the_results": {"notes": ["Spin–orbit coupling doesn't change the gap in r²SCAN on this structure, and so is taken not to change HSE06's."], "on_the_method": {"known_error": "In our tests on 19 crystals other than halides to which it gave over 6 eV, HSE06 missed the measured gap, mostly an edge of absorption, by 0.65 eV on average, and was usually too narrow."}}, "run_times": {"this_property": ["HSE06 single point with band energies (11 atoms, 36 k-points, bands at 4 k-points): 29 s on 16 vCPUs (Intel Xeon).", "r²SCAN+SOC single point with band energies (11 atoms, 60 k-points, with a search for the band edges over many further k-points): 10 s on 16 vCPUs (AMD EPYC).", "Together these used 10 vCPU-minutes.", "Of these, the runs added for a study of the band edges with spin–orbit coupling (methods run: r²SCAN+SOC) used 2.7 vCPU-minutes.", "A calculation may also rest on runs that weren't added for it."]}}